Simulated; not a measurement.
{"material": "amorphous Ta₆₉Zr₃₁ oxide", "nominal_atomic_percent": {"O": 70.1, "Ta": 20.63, "Zr": 9.27}, "how_its_cells_were_made": "The learned potential PET-MAD-S 1.6 cooled 6 melts of about 97 atoms (starting temperature 4100 to 4500 K) at 91 to 99 K/ps, with its pressure corrected to DFT's, to 45% of their starting temperature, and then to 300 K in a few ps. VASP, in r²SCAN+rVV10 without spin, then relaxed each glass's atoms and volume at 0 K. Springs kept the hot anions from pairing. So fast a quench leaves more disorder than a real glass has, and the composition may really crystallise or unmix.", "cell": "Number 5 of 6. One cell's values scatter about the glass's.", "atoms_in_the_cell": {"O": 68, "Ta": 20, "Zr": 9}, "structure": {"method": "A learned potential's quench, last relaxed in r²SCAN+rVV10 by our DFT code.", "cubic_cell_side_angstrom": 10.866, "positions_angstrom": {"O": [[10.67, 7.38, 10.8], [7.2, 9.04, 2.58], [1.55, 6.43, 8.24], [3.93, 5.47, 4.42], [7.22, 8.54, 0.12], [0.9, 8.99, 8.69], [7.01, 4.33, 3.75], [0.28, 3.88, 8.77], [5.67, 1.74, 8.19], [2.76, 2.24, 8.73], [7.56, 6.05, 0.55], [4.84, 9.66, 3.72], [6.57, 6.65, 3.16], [7.1, 5.53, 6.25], [8.1, 3.42, 1.73], [7.33, 3.48, 9.96], [1.09, 0.47, 10.39], [10.24, 9.67, 1.57], [6.23, 9.2, 7.93], [0.47, 2.52, 5.81], [4.98, 4.52, 8.64], [9.69, 6.1, 8.73], [2.3, 2.59, 0.91], [4.52, 2.17, 10.75], [4.25, 10.49, 6.28], [1.13, 6.23, 2.18], [6.77, 10.14, 5.44], [2.51, 3.91, 6.77], [5.77, 2.51, 2.2], [3.77, 10.59, 9.4], [8.92, 2.61, 4.4], [3.0, 4.49, 2.46], [3.32, 1.81, 5.75], [8.02, 8.03, 5.54], [2.97, 0.18, 1.26], [1.82, 5.06, 10.78], [0.28, 0.55, 3.96], [5.97, 1.42, 4.45], [5.24, 4.68, 0.8], [2.68, 10.64, 3.62], [6.92, 0.44, 10.73], [1.16, 2.97, 3.42], [5.14, 6.82, 10.39], [9.71, 4.95, 5.85], [7.96, 0.46, 7.94], [10.66, 2.34, 1.31], [7.25, 6.32, 8.81], [10.13, 4.72, 0.22], [9.41, 7.17, 2.53], [9.15, 1.74, 9.86], [2.41, 7.36, 5.41], [5.43, 7.37, 5.22], [9.48, 10.42, 6.02], [3.54, 2.06, 3.26], [1.73, 8.86, 0.81], [9.37, 9.61, 10.16], [3.79, 7.38, 2.5], [5.05, 3.83, 5.68], [1.5, 8.35, 3.27], [8.71, 8.36, 7.99], [8.05, 0.83, 2.39], [10.06, 4.63, 2.93], [3.39, 8.2, 7.74], [4.72, 9.23, 1.07], [1.36, 5.07, 4.57], [1.38, 9.77, 6.14], [0.56, 1.0, 7.67], [10.66, 7.41, 6.41]], "Ta": [[6.14, 5.27, 9.89], [6.55, 8.61, 4.34], [10.39, 3.8, 4.6], [4.44, 9.63, 7.89], [1.45, 7.95, 6.93], [2.41, 6.51, 3.72], [7.89, 9.74, 6.94], [2.99, 1.11, 10.4], [0.14, 7.92, 1.96], [4.26, 3.26, 1.47], [0.25, 0.33, 5.84], [3.26, 9.29, 2.23], [7.31, 2.24, 3.32], [0.54, 5.7, 9.57], [5.88, 5.47, 4.89], [0.42, 9.59, 10.32], [4.26, 0.56, 4.56], [7.22, 1.57, 9.33], [9.27, 3.06, 0.3], [1.23, 2.77, 7.67]], "Zr": [[2.92, 3.63, 4.63], [8.19, 5.48, 2.37], [5.75, 7.52, 1.23], [4.4, 3.07, 7.43], [8.61, 7.55, 9.88], [1.51, 1.2, 2.53], [8.79, 6.51, 6.87], [8.15, 10.11, 1.09], [1.02, 4.22, 1.6]]}}, "density": {"method": "The volume that VASP's r²SCAN+rVV10 gave after the learned potential's quench.", "known_error": "It was 4% from the measured density (root mean square) in 45 oxide glasses and dense films.", "g_per_cm3": 7.15}, "thermal_conductivity": {"method": "Calculated by the harmonic theory of Allen and Feldman, in r²SCAN+rVV10 without spin, by our plane-wave PAW DFT code. That relaxed the cell's atoms again at its volume, to 0.003 eV/Å, and found its force constants by perturbation theory, at 500 eV and Γ. They were interpolated to 4×4×4 wavevectors, with the long-ranged forces of the Born charges. A mode's diffusivity sums its couplings to the others by the heat flux, and we gave that sum's delta function a Gaussian's standard deviation of 1.2 meV, which is four spacings of the lower half of the modes. The modes have Bose–Einstein statistics, and the structure is frozen at every temperature. Anharmonicity, the long free paths of sound waves, any electrons' heat and a film's interfaces are left out.", "known_error": "It usually reads low, and it failed its check on films. For about 55 bulk oxide glasses at room temperature, it gave a median 0.8 of the measured value, and 0.65 to 1.1 for eight in ten. About a quarter of those were measured as diffusivities, which we multiplied by our own heat capacities. For 19 oxide and nitride films the median was 0.8 too, but that range was 0.5 to 1.6, and it predicted the changes between one laboratory's films no better than assuming none. In–Zn and In–Ga–Zn oxides read 0.45 to 0.75, and no oxide of Hf or Zr could be checked. Other temperatures are nearly unchecked, and the cold values can be much lower still, as Si₃N₄'s was at 100 K.", "at_300_k_w_per_m_k": 0.751, "along_x_y_and_z_at_300_k_w_per_m_k": [0.733, 0.774, 0.745], "by_temperature_w_per_m_k": {"100 K": 0.38, "150 K": 0.52, "200 K": 0.622, "250 K": 0.696, "300 K": 0.751, "400 K": 0.822, "500 K": 0.862, "600 K": 0.887}}, "dielectric_response": {"method": "Perturbation theory in r²SCAN+rVV10 by our DFT code, on a shifted 2×2×2 mesh, with the ions' part from the harmonic modes at Γ. One soft mode can dominate that part in a cell.", "known_error": "These weren't themselves checked against measurements. In 356 oxide cells both constants were a median 2% above those of a method in VASP, whose static constant erred by about 25% against measured oxides. That one was 1.6 to 1.8 times too high for five of nine films with much La or Zr, and only 0.4 to 0.6 of the four highest measured constants, those of Nb₂O₅, SrTa₂O₆, LaLuO₃ and a bismuth borate.", "electronic_dielectric_constant": 4.5, "static_dielectric_constant": 21.1, "mean_born_charges_e": {"O": -2.52, "Ta": 6.17, "Zr": 5.36}}, "run_times": ["r²SCAN+rVV10 relaxation, perturbation theory with a field and Allen–Feldman sums in our DFT code (97 atoms): 531 s on 16 vCPUs (AMD EPYC)."]}